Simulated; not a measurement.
{"formula": "CaZrB4", "space_group": "P6/mmm", "property": "orbital make-up of the electronic states", "method": {"name": "r²SCAN, with Löwdin's projections of the states", "program": "our DFT code", "known_error": "In our tests on 61 crystals, our DFT code and VASP agreed within 0.05 eV on a centre and 1 point on a share nine times in ten, but another choice of orbitals often changes a share by 10 to 60% of itself, and typically moves a centre by 0.1 eV, or by 0.3 for an early metal's d and 0.7 for a metal's p."}, "notes": ["Our DFT code projects the states on free atoms' orbitals, made orthogonal by Löwdin's method, and our own script averages over energy, so counts and shares are approximate.", "A shell's centre is the mean energy of the middle 80% of its filled states, over all its element's atoms, and its marks are the means around their 10% and 90% points. Its count includes its share of the bonds, so a formally empty shell has one too.", "Energies are from the Fermi level, and states are counted down to −17 eV. A shell may have gaps between its marks, so its centre is a mean and needn't be a level. Weight in a distant band can pull a mark far out, and the centre too.", "Densities of states are of both spins, and are converged to about 5%, except beside narrow peaks and in dips. Those at the Fermi level are averaged over about 0.1 eV, so beside a steep edge they take in its tail.", "The rest of the states lies in shells that aren't named, such as most elements' outer s, or in no orbital, as between the atoms. Most metals' empty p shells aren't projected on, so their neighbours' counts and shares take in part of that weight.", "The empty d shell of Ca is projected on for the shares, and not for the counts.", "The d shell of Ca is wide enough to take in part of the neighbours' states, so its weight at the Fermi level can be too high."], "structure": {"cell": {"a": 3.2, "c": 7.59}, "sites": [["Ca", "1a", 0, 0, 0], ["Zr", "1b", 0, 0, 0.5], ["B", "4h", "1/3", "2/3", 0.2711]], "relaxed_in": "r²SCAN", "starting_structure": "a calculated one from the Open Quantum Materials Database"}, "values": {"filled_shells": {"Zr 4d": {"electrons_per_atom": 2.8, "centre_eV": -3.34, "lower_mark_eV": -8.5, "upper_mark_eV": -0.7}, "B 2p": {"electrons_per_atom": 2.6, "centre_eV": -3.52, "lower_mark_eV": -8.0, "upper_mark_eV": -1.3}}, "states_at_the_fermi_level_per_eV_per_atom": 0.28, "mean_states_per_eV_per_atom_in_ranges_from_the_fermi_level": {"−1.5 to 0 eV": 0.25, "−0.3 to 0 eV": 0.23, "0 to 0.3 eV": 0.26, "0 to 1.5 eV": 0.2}, "shares_at_the_fermi_level_percent": {"Ca 3d": 34, "B 2p": 32, "Zr 4d": 27, "the rest": 6}, "states_at_the_fermi_level_per_eV_per_atom_of_its_element": {"Ca 3d": 0.57, "Zr 4d": 0.45, "B 2p": 0.13}}, "ground_state": {"method": "r²SCAN", "program": "our DFT code", "energy_above_hull_meV_per_atom": 83, "magnetic_order": "none"}, "notes_on_the_results": {"notes": ["Within 1.5 eV of the Fermi level the density of states, per eV and atom and averaged over about 0.1 eV, is highest (0.63) at −1.45 eV. Within 1.5 eV of the Fermi level it is lowest (0.064) at +1.40 eV."]}, "run_times": {"this_property": ["Our DFT code, r²SCAN single point with density of states, 2 runs (6 atoms, 845 k-points, 5,184-point k-mesh for the density of states): 8 to 22 s each on 4 vCPUs.", "Of these, the runs added for the analysis of the shells (methods run: r²SCAN) used 88 vCPU-seconds.", "Of these, the runs added for the analysis of the Fermi level (methods run: r²SCAN) used 32 vCPU-seconds.", "A calculation may also rest on runs that weren't added for it."]}}